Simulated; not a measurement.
{"formula": "ZrPtSi", "space_group": "Pnma", "property": "surface energy and work function", "of": {"face": "(2 1 0)", "termination": "Si, with Zr at 0.19 Å beneath it as cut"}, "method": {"name": "r²SCAN on a slab", "program": "dft", "known_error": "In our r²SCAN tests, work functions were 0.2 eV too low on average and up to 0.7 (37 faces of 16 crystals), and five elements' mean surface energies within 21% of measurement; compounds' are untested."}, "notes": ["The surface stress is rough: in our test on one face of a metal, it went from 0.8 to 1.9 N/m with the mesh and the thickness.", "The slab is bare and stoichiometric. A learned potential (PET-OMat) chose its cut and starting positions, from which r²SCAN relaxed it. A reconstruction may have been missed, and no other thickness was tried.", "The values leave out spin–orbit coupling."], "values": {"surface_energy_J_per_m2": 1.86, "work_function_eV": 4.32, "tensile_surface_stress_averaged_over_directions_N_per_m": 2.3, "outer_atoms_move_out_from_slab_middle_A": {"Si": 0.0}}, "structure": {"cell": {"a": 6.629, "b": 3.912, "c": 7.567}, "sites": [["Zr", "4c", 0.024, 0.25, 0.1781], ["Pt", "4c", 0.1453, 0.25, 0.5647], ["Si", "4c", 0.2641, 0.25, 0.8785]], "relaxed_in": "r²SCAN", "starting_structure": "a measured one from the Crystallography Open Database", "slab": {"atoms": 60, "thickness_A": 12.6, "surface_cell": {"a": 7.57, "b": 10.25, "gamma": 90.0}}}, "ground_state": {"method": "r²SCAN", "program": "dft", "energy_above_hull_meV_per_atom": 0, "magnetic_order": "none"}, "notes_on_the_results": {"notes": ["The cut breaks 15.5 Zr–Pt (2.98 to 3.11 Å), 10.3 Pt–Si (2.48 to 2.56 Å), 10.3 Zr–Si (2.77 to 2.85 Å), 7.7 Zr–Zr (3.34 to 3.49 Å) and 2.6 Pt–Pt (2.92 Å) bonds per nm², for the two new faces together."]}, "run_times": {"this_property": ["The learned potential PET-OMat, first guess at the structure, which DFT may not use (12 atoms): 13 s on 4 vCPUs (AMD EPYC).", "The learned potential PET-OMat, screening and relaxations of candidate slabs, 3 runs (at most 112 atoms): from 43 s (1 face) to 2.4 min (13 faces) on 16 vCPUs (AMD EPYC), summing to 4.0 min.", "r²SCAN relaxation in a fixed cell, 3 runs (cell with vacuum): from 25 s (24 atoms, 50 k-points, 6 steps) to 54 s (60 atoms, 20 k-points, 5 steps) on 16 vCPUs (AMD EPYC), summing to 1.9 min.", "r²SCAN relaxation in a fixed cell (24 atoms, 60 k-points, cell with vacuum, 6 steps): 2.6 min on 4 vCPUs (Intel Xeon 6975P-C).", "r²SCAN single point, 4 runs: from 17 s (12 atoms, 1,120 k-points) to 83 s (60 atoms, 48 k-points, cell with vacuum) on 16 vCPUs (AMD EPYC), summing to 2.6 min.", "r²SCAN single point, 3 runs: from 61 s (12 atoms, 1,134 k-points) to 2.4 min (12 atoms, 1,248 k-points) on 4 vCPUs (Intel Xeon 6975P-C), summing to 4.5 min.", "Together these used 2.7 vCPU-hours.", "These runs were for 4 cuts of its faces together."]}}